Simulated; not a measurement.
{"formula": "CaLa5In3", "space_group": "P-62m", "property": "surface energy and work function", "of": {"face": "(0 0 0 1)", "terminations": ["half a plane of La, with La3In3 at 1.60 Å beneath it as cut", "half a plane of La, with Ca at 0.20 Å beneath it as cut"]}, "method": {"name": "r²SCAN on a slab", "program": "dft"}, "notes": ["The cut leaves half of one plane on each side, and a face that ends in a whole plane can have very different values.", "The cut breaks 14.3 La–In (3.54 to 3.85 Å), 9.6 La–La (3.19 to 3.88 Å), 3.6 Ca–In (3.76 Å), 3.6 Ca–La (3.67 Å) and 1.2 Ca–Ca (3.60 Å) bonds per nm², for the two new faces together.", "The slab's two sides differ, so its energy and stress are their means, and any pair of numbers is in the order of the terminations.", "The slab is bare and stoichiometric. A learned potential (PET-OMat) chose its cut and starting positions, from which r²SCAN relaxed it, with its middle held."], "caution": "Some of these results are doubtful; see the notes after them.", "values": {"mean_surface_energy_J_per_m2": null, "work_function_eV": null}, "structure": {"cell": {"a": 9.834, "c": 7.078}, "sites": [["Ca", "2e", 0, 0, 0.2457], ["La", "3f", 0.3415, 0, 0], ["La", "3g", 0.6744, 0, 0.5], ["La", "4h", "1/3", "2/3", 0.2744], ["In", "3f", 0.6748, 0, 0], ["In", "3g", 0.3362, 0, 0.5]], "relaxed_in": "r²SCAN", "starting_structure": "a calculated one from the Alexandria database", "slab": {"atoms": 72, "thickness_A": 14.2, "surface_cell": {"a": 9.83, "b": 17.03, "gamma": 90.0}}}, "ground_state": {"method": "r²SCAN", "program": "dft", "energy_above_hull_meV_per_atom": 0, "magnetic_order": "ferromagnetic"}, "notes_on_the_results": {"notes": ["Those differ slightly, which adds to the error of any difference between the runs, and can by itself fail a check.", "More than 3.5 Å below the face, neighbouring atoms move 0.5 Å against each other as the slab relaxes, so it may no longer be a piece of this crystal. So its figures are unreliable, and none is given as a value.", "The remaining notes are on the crystal's structure and ground state.", "The crystal's relaxation began in space group P6_3/mcm with 18 atoms in the primitive cell, and didn't keep that symmetry.", "DFT often gives a metal weak moments that the real one lacks, so this one's may not be real."], "on_the_method": {"known_error": "None applies, since it gives no value."}}, "run_times": {"this_property": ["The learned potential PET-OMat, first guess at the structure, which DFT may not use (36 atoms): 11 s on 4 vCPUs (AMD EPYC).", "The learned potential PET-OMat, screening and relaxations of candidate slabs, 4 runs: from 80 s (at most 96 atoms, 1 face) to 3.2 min (at most 96 atoms, 4 faces) on 16 vCPUs (AMD EPYC), summing to 8.9 min.", "r²SCAN relaxation in a fixed cell (72 atoms, 12 k-points, spin-polarised, cell with vacuum, 5 steps): 4.1 h on 16 vCPUs (AMD EPYC).", "r²SCAN single point, 7 runs (spin-polarised): from 4.4 min (72 atoms, 120 k-points) to 17 min (72 atoms, 18 k-points, cell with vacuum) on 32 vCPUs, summing to 72 min.", "r²SCAN single point, 3 runs (36 atoms, spin-polarised): from 87 s (180 k-points) to 3.6 min (36 k-points, cell with vacuum) on 16 vCPUs, summing to 8.4 min.", "r²SCAN relaxation in a fixed cell (36 atoms, 16 k-points, spin-polarised, cell with vacuum, 7 steps): 2.1 min on 16 vCPUs (AMD EPYC).", "r²SCAN relaxation in a fixed cell, 4 runs (72 atoms, spin-polarised, cell with vacuum): from 7.8 min (8 k-points, 6 steps) to 63 min (12 k-points, 12 steps) on 32 vCPUs, summing to 97 min.", "Together these used 162 vCPU-hours.", "These runs were for 6 cuts of its faces together."]}}